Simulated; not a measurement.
{"formula": "Mg4PdPt", "space_group": "C2/m", "property": "optical response and colour of a metal", "method": {"name": "r²SCAN", "program": "dft", "known_error": "In our tests on 21 metals, its reflectance near 633 nm missed the measured one by 4 percentage points in the median, but by 19 to 28 in copper, TiN and AuAl₂, and in an earlier test by 38 in VN."}, "notes": ["The spectrum is that of independent particles, without local fields or spin–orbit coupling. The free electrons' damping isn't calculated, but taken as 0.1 eV. The transitions between bands are smeared by 0.1 eV, and their lifetimes, which would smooth peaks and dips, are left out.", "A reflectance is a flat surface's at normal incidence, and the colour is that of its mirror reflection in daylight. They and ε are means over polarisations. The film is free-standing and has that mean ε, and the sunlight is AM1.5G. The sphere is far smaller than the wavelength, and a value for a range is a mean over photon energy.", "The lowest plasmon is taken as the first energy at which ε₁ rises through zero with an ε₂ under 2, or under 5 if that zero is sharp. The strongest peak of energy loss can lie far higher. Over 8 eV ε₁ often grazes zero, so the plasmon can be many eV wide, and another zero could have counted. Its energy hasn't been tested against measurement."], "values": {"unscreened_plasma_energy_of_free_electrons_eV": 6.67, "least_unscreened_plasma_energy_over_polarisations_eV": 6.39, "polarisation_of_plasmon_and_onset": "none, as they are those of the mean ε", "lowest_plasmon_eV": 11.04, "interband_onset_eV": null, "reflectance_percent": {"450 nm": 56, "550 nm": 60, "633 nm": 67, "650 nm": 69}, "permittivity_at_633_nm": {"ε1": -9.6, "ε2": 11}, "interband_ε2": {"0.5 eV": 35, "0.75 eV": 35, "1 eV": 27, "1.25 eV": 17, "1.5 eV": 12, "2 eV": 9.9, "3 eV": 8.6, "5 eV": 3.8}, "plasmonic_quality_−ε1/ε2_at_633_nm": 0.91, "colour_CIELAB": {"L*": 82, "a*": 2, "b*": 4, "C*": 5}, "sunlight_absorbed_by_an_opaque_piece_percent": 27, "daylight_through_a_10_nm_film_percent": 35, "width_of_hyperbolic_range_eV": 0.0, "absorption_of_a_small_sphere_in_water_um2_per_um3": {"400 to 700 nm": 24, "700 to 1350 nm": 3.6}, "mean_interband_ε2_from_800_to_2500_nm": 24}, "structure": {"cell": {"a": 10.492, "b": 3.254, "c": 6.496, "beta": 108.02}, "sites": [["Mg", "4i", 0.3533, 0, 0.1786], ["Mg", "4i", 0.354, 0, 0.6752], ["Pd", "2a", 0, 0, 0], ["Pt", "2c", 0, 0, 0.5]], "relaxed_in": "r²SCAN", "starting_structure": "a calculated one from the Alexandria database"}, "ground_state": {"method": "r²SCAN", "program": "dft", "energy_above_hull_meV_per_atom": 65, "magnetic_order": "none"}, "notes_on_the_results": {"notes": ["The free electrons' plasma energy is 6.67 eV (6.9 along c, 6.7 along b and 6.4 perpendicular to the bc plane). With the transitions between bands, the lowest plasmon lies at 11.04 eV, where the mean ε₁ rises through zero and ε₂, with the free electrons' part, is 1.2.", "The mean ε₂ of the transitions between bands is already over 1 at 0.3 eV, the lowest energy that is looked at, so no onset is given. A clear window, in which it stays under 1 just above the plasmon, is looked for only where the plasmon lies under 5 eV.", "At 633 nm, depending on the polarisation, the reflectance runs from 66 to 68%, a contrast of 2 points.", "The absorption of a small sphere of it in water has no strong, clear peak between 0.5 and 5 eV, but rises to 131 μm² per μm³ by 5 eV. The sphere's plasmon needs ε₁ near −3.5 and a small ε₂."]}, "run_times": {"this_property": ["r²SCAN single point with independent-particle optics (6 atoms, 675 k-points, 81 bands, k·p interpolation between the k-points): 1.8 min on 4 vCPUs (AMD EPYC)."]}}